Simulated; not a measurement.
{"film": "Mo3Si", "face": "Mo₃Si(110)", "precursor": "MoOCl4", "co_reactants": ["SiH4"], "about": "A calculated cycle of thermal atomic layer deposition (ALD), in growth on one face of the film itself, so it says nothing of nucleation on another material. Its values are calculated, and use a measurement only where they say so. The precursor and the process may never have been tried, and volatility wasn't calculated. * marks an adsorbed species, (g) a gas and (s) a solid. Formulas show which atoms are joined, and no multiple bonds.", "caveat": "In rev-vdW-DF2's tests of this slab with Cl, CO and an adatom, a finer k-mesh than the energies' moved an energy of adsorption by up to 0.008 eV (0.5%), a wider cell (where the site was the same) by 0.005 eV (0.3%), and more held layers by 0.05 eV (3.1%), where the percentages are of those energies' mean size.", "series": ["Thermal ALD on Mo₃Si(110) with SiH4, in which the metal's precursor changes", "Thermal ALD on Mo₃Si(110) from MoOCl4, in which the co-reactant changes", "Thermal ALD from MoOCl4 and SiH4, in which the film or its face changes"], "conditions": "MoOCl4 at 10 Pa for 2 s, then SiH4 at 100 Pa for 10 s, each followed by 5 s in vacuum.", "method": {"slab": "The slab was cut from the crystal at rev-vdW-DF2's lattice (a = 4.891 Å), and is 6.7 Å thick, with its lowest 44% of atoms held and Si outermost. In rev-vdW-DF2 it had the lowest surface energy of 15 endings of 5 low-index faces that aren't polar, each in its smallest cell, at chemical potentials midway between those of the film's equilibria with its two neighbouring solids.", "dft": "Plane-wave PAW DFT in our DFT code. Each adsorbed fragment and each step was calculated alone on a slab about 11 to 14 Å wide. Learned potentials proposed poses and paths, and rev-vdW-DF2 gave the structures and the adsorbates' harmonic vibrations. r²SCAN+rVV10, optB88-vdW and RPBE are single points on those. optB88-vdW is close kin to rev-vdW-DF2, so their agreement shows little. RPBE has no dispersion, and can leave a molecule unbound on those structures, which acts as a false barrier to its landing, so its kinetics means little for bulky precursors.", "network": "The steps were listed by rule: the loss of each ligand, the scissions of small fragments, chosen transfers of H and of ligands, and the ways to volatile products. A step outside that list may be faster. A metal complex or silane that any of our cycles doses is taken only in the pose in which it lands, even where a step makes it on the face. Some have a form that is lower by 0.2 to about 2 eV, so such a step can be far too slow.", "rates": "Harmonic transition-state theory, on the adsorbates' own modes less a saddle's lowest, with those under 50 cm⁻¹ raised to that, and ideal gases with their full entropy. There's no tunnelling, and equivalent paths count once. Diffusion and a molecule's landing in its adsorbed state are assumed to have no barrier. An atom joins or leaves a solid, with no barrier, as a bare adatom. On a flat face a lone one usually lies well above the solid, so the last ligand may leave more easily at a real step or island. A metal atom can also do so with one of the face's O, as at a kink, and in a further run with one halogen. Either can give etching, which may or may not be real. Where DFT's layers of a compound film's own elements, or of Al or Zn, gather into islands, atoms also pass straight between those and the solids, which can speed etching as well as growth, though a step's values are a lone adatom's. Other atoms first have to leave theirs.", "simulation": "Our own mean-field rate equations, with 15 sites a nm² and nothing fitted to measurements, ran from the clean face for up to 100 cycles. Residues can go on building up for thousands, so even a growth that isn't marked as still changing may later fall, or stop. By-products never return, one with a metal, Si or B but no C or H leaves no faster than its vapour pressure in that functional allows (where it isn't also a reactant, and the calculated solids and 100 Pa of O2 can make it up; RPBE's is often many powers of ten above the others', and can give false etching), and the face keeps its structure. In a cycle, residues stay on top and block the face, and a solid that their chemical potentials favour is only noted. The precursor was also run by itself, on the steps that all its cycles on this face share, and once more with its metal's carbides, nitrides, oxides and phosphides free to grow and one atomic layer of the film within reach. Any carbon of its own can also become graphite, with no barrier, in a third such run, and in no other. In those three its own O, and its N except on a nitride, are crowded as its other fragments are. No other solid has a surface of its own, so the model can miss the growth of an oxide that ends a real window. The cycles ended sooner only where they repeated exactly, or were very slow to integrate. Any others are marked as still changing if their deposit varied by over 5% plus 0.005 atoms a nm² in the last 30, unless they swing. A swing's mean can depend on the time steps. The metal and each calculated compound of the film's two elements can grow, with no barrier to nucleation or to mixing, though a bare metal atom reaches a compound only through its pure solid, and one atomic layer of the earlier film can react in each cycle, or in the whole of a reactant's run by itself. Many windows rest on that depth. Si or B that nothing takes up stays adsorbed, so its dose limits itself by assumption. Bare foreign adatoms that are under 1e-20 a site name no solid, unless the face also holds islands of them, or bare carbon chains.", "crowding": "A fragment's binding weakens as in DFT's layers of it, or of one with the same two or more atoms other than H, and steeply beyond the densest, which a small cell can make too sharp for a large ligand. Any other, and NH3, is raised by the layer's spreading pressure times its van der Waals footprint, and if it's volatile by at most its binding. Any attraction in DFT's layers is left out, unless single atoms gather into islands. A gas with a calculated vapour pressure counts as volatile above 1e-4 Pa, a sharp switch that can itself start or stop the growth. Only this cycle's own layers lend their curves, so another cycle on this face may crowd the same fragment differently. A molecule that may lie on top of the layer takes almost no room, so one that evaporates slowly can pile up past a layer. A metal complex's saddle is raised as its reactants are, and any other by the mean of its two sides. There are no hydrogen bonds between unlike species, so NH3 and H2O are hindered too much. In 5678 of our rev-vdW-DF2 calculations of a fragment or a saddle in a layer of another, made after this rule was chosen, the mean rise was 0.52 eV, and 0.80 eV by this rule, whose mean error was 0.50 eV (77% of the rises' mean size). 40% of those layers were of O, CO, Cl or F, and 75% on pure metals. A full layer can jam, since a step's products need their whole size in it, which can give a false lack of growth. Growth can be very sensitive to those sizes: making one residue 7% smaller cut one cycle's a hundredfold, and giving fragments that differ only in H their own sizes, in place of one, moved some onsets by over 200 K, in several functionals alike. The model also assumes that H crowds only H, that bare metal atoms crowd only each other, that a co-reactant's own O, N, halogen, Si, B, Al or Zn species crowd only each other (but for O beside a halide or oxide precursor), and that all the rest crowd each other. In DFT's layers those groups do crowd each other. The assumption stands in for a real layer's defects and for reactions on top of it, so the groups' amounts can add up to more than a real face holds. One further run has a single group."}, "checks_against_measurements": ["This model missed our pass mark against published processes (70% of each outcome right, and temperatures within 50 K, better than guessing their median and 75% in order). So did an earlier version, whose cases guided its changes. It ran at its own doses, on flat faces, and is fitted to no case, but wasn't built blind to any. Growth counted, self-limited or not, at any temperature that the paper tried, unless one foreign solid stayed favoured. The figures are rev-vdW-DF2's. Its new cases are too few for a pass. Of 6 processes that grew the metal, it grew it in 3, but all of those are just old cases with one more dose. In 6 that grew an oxide or a nitride, it grew no metal, but nothing else either. For 7 precursors, its temperatures of decomposition were a mean 219 K from the published ones (42% of the absolute temperature; +162 K with its sign), or 120 K (23%; +40 K) if their carbon can become graphite, against 85 K for guessing their median. Many of the published ones are only upper bounds, and one is disputed. On the old cases, which are no test of the changes, it grew the metal in 19 of the 24 that did (RPBE in 4, and rev-vdW-DF2 in 2 if every adsorbate crowds every other), and wrongly in 3 of the 11 that didn't. It was off by 78 K (16%; +58 K) in 18 lowest reported temperatures of growth, against 47 K for guessing, and by 267 K (50%; +255 K) in 8 of decomposition, or 126 K (24%; +37 K) with graphite, against 86 K. Temperatures outside 50 to 650 °C count as those ends, and without graphite 9 of the 15 precursors didn't decompose below 650 °C. Most of the processes that grew the metal burn the ligands of Ru, Rh or Ir, and none confirms the model's growth from a chloride, or of a silicide or an aluminide.", "Against the tabulated enthalpies of 26 whole reactions of 12 precursors (halides, carbonyls and RuO₄), for each molecule of precursor, the mean absolute error was 1.57 eV (47% of the mean size) in rev-vdW-DF2, 1.59 (47%) in r²SCAN+rVV10, 1.94 (57%) in optB88-vdW and 1.76 (52%) in RPBE. Every one was too far uphill in every method, so the methods' spread doesn't show this error. VASP repeated three of them in all but RPBE, and was a further 0.05 to 0.36 eV uphill (2% to 13% of the error). In rev-vdW-DF2, 93 differences between them of over 0.3 eV (5.1 on average) were 15% off, and 95% had the right sign. So rev-vdW-DF2 missed our pass mark (0.5 eV and 15%). For 3 that burn two precursors' ligands, the mean absolute error was 5.53 eV (8.9% of the mean size) in rev-vdW-DF2, 4.46 (7.1%) in r²SCAN+rVV10, 5.67 (9.1%) in optB88-vdW and 4.88 (7.8%) in RPBE. So rev-vdW-DF2 missed our pass mark (the same).", "Against 15 barriers of small molecules on Ru, Rh, Ir and NiAl, derived from measurements (three are those of functionals that match molecular beams, one of them RPBE), the mean absolute error was 0.41 eV (46% of the mean size) in rev-vdW-DF2, 0.50 (55%) in r²SCAN+rVV10, 0.35 (39%) in optB88-vdW and 0.16 (18%) in RPBE. On average rev-vdW-DF2 put the 7 from the gas 0.56 eV (77%) too low, the 5 splittings on the surface 0.29 eV (31%) too low and the 3 recombinations 0.28 eV (22%) too high. In rev-vdW-DF2, 29 differences between them of over 0.2 eV (0.87 on average) were 58% off, and 86% had the right sign. So rev-vdW-DF2 missed our pass mark (0.2 eV and 25%, with differences under 50% off and 85% right in sign). RPBE met it. Trends between faces are barely tested. No measured case had a halogen, a precursor or a large ligand, or was on Mo or a silicide.", "Against 9 binding energies of H, O and small molecules on Ru, Rh and Ir, derived from measurements, the mean absolute error was 0.33 eV (29% of the mean size) in rev-vdW-DF2, 0.49 (43%) in r²SCAN+rVV10, 0.33 (29%) in optB88-vdW and 0.29 (25%) in RPBE. In rev-vdW-DF2, all of them were too strong. RPBE's error is mostly that of NH₃ and two alkanes, which it binds too weakly or not at all. In rev-vdW-DF2, 7 differences between them of over 0.2 eV (0.61 on average) were 25% off, and 100% had the right sign. So rev-vdW-DF2 missed our pass mark (0.2 eV and 25%, with differences under 50% off and 85% right in sign). Trends between faces are barely tested. No measured case had a halogen, a precursor or a large ligand, or was on Mo or a compound."], "this_network": {"fragments": 44, "steps": {"with a saddle": 61, "with no saddle on their lowest proposed path": 4, "with an estimated top": 2, "dropped, since a fragment of theirs falls apart by itself": 1}, "layers": 9}, "how_steps_are_given": "Each functional's list is the reaction energy and the barrier (electronic, in eV), and log10 of the rate constant per second at 200, 300 and 400 °C. All are for the bare face, and count from reactants that lie apart, so crowding changes them. A rate is the constant times each reactant's coverage, and a landing's is for one site at its dose's pressure. The bonds and the prefactor are rev-vdW-DF2's, and the prefactor goes with the electronic barrier at 300 °C. The lists of fastest steps rank only scissions, chosen transfers and desorption, and not additions or most other reverse steps, which may be faster.", "cycle": {"simulation": "rev-vdW-DF2's at 325 °C", "outcome": "self-limited growth, off the film's composition; a dose converts or removes nearly all of the main solid within reach, so the amounts may depend on that assumed depth", "its last cycle's balance for each Mo atom, to two figures, without traces but with side reactions, which an endless supply of gas can make huge": "38 MoOCl4(g) + 11 SiH4(g) → MoSi2(s) + 4.2 MoCl4(g) + 27 MoOCl3(g) + 5.2 MoO2Cl2(g) + 5.6 SiCl4(g) + 3.1 SiCl2(g) + 0.057 SiH3Cl(g) + 6.6 Cl2(g) + 21 H2(g)", "doubt": "For its gases to leave at 325 °C, the model's crowding has to weaken their binding: Cl2's by at least 1.9 eV. On a real face they may stay, or react in another way.", "route": "One closed route along that cycle's net flows, for one unit of MoSi2. Others run beside it, so its net reaction needn't be the balance.", "net": {"reaction": "2 MoOCl4(g) + 7/2 SiH4(g) → MoSi2(s) + MoO2Cl2(g) + 3/2 SiCl4(g) + 7 H2(g)", "electronic energy, and free energy at 200, 300 and 400 °C with each gas at 1 bar, in eV": {"rev-vdW-DF2": [-5.46, -7.55, -7.93, -8.34], "r²SCAN+rVV10": [-5.77, -7.86, -8.24, -8.65], "optB88-vdW": [-4.8, -6.88, -7.27, -7.67], "RPBE": [-4.91, -6.99, -7.38, -7.78]}, "agreement": "The functionals agree on the sign at 300 °C, where they differ by up to 0.97 eV, or 13% of its mean size.", "by_other_methods": {"about": "Enthalpy at 298 K, partly from measurement. The gases and the solid's free atoms are in each method, in Gaussians, with rev-vdW-DF2's vibrations. The atoms condense by their elements' measured enthalpies of sublimation (CRC Handbook, 2000), and a compound forms from its elements in rev-vdW-DF2. It has no spin–orbit coupling, whose lowering of a heavy atom would put deposition further downhill. No rate or simulation uses it. Against the tabulated enthalpies of 12 reductions of gaseous halides and oxides by H₂, the mean absolute error was 0.46 eV (20% of the mean size) in ωB97M-V, 0.55 (23%) in ωB97M(2) and 0.35 (15%) in CCSD(T). So ωB97M-V missed our pass mark (0.5 eV and 15%). On the 26 reactions by which the slabs' methods were checked, the mean absolute error was 0.72 eV (21% of the mean size) in ωB97M-V, 0.85 (25%) in ωB97M(2) and 0.32 (9.4%) in CCSD(T). On the 3 that burn ligands, the mean absolute error was 1.68 eV (2.7% of the mean size) in ωB97M-V, 1.68 (2.7%) in ωB97M(2) and 0.32 (2.1%) in CCSD(T) (on the 1 that gave a value). No scored case had Rh or Ir.", "enthalpy_at_25_°C_eV": {"CCSD(T)": -7.81, "ωB97M-V": -7.87, "ωB97M(2)": -7.1}}}, "doses": [{"dose": "MoOCl4", "sum": "2 MoOCl4(g) + 3/2 Si* → Mo(s) + MoO2Cl2(g) + 3/2 SiCl4(g)", "steps": [{"step": "MoOCl4(g) → MoOCl4*", "times": "2", "rev-vdW-DF2": [-3.48, 0.0, 3.7, 3.7, 3.6], "r²SCAN+rVV10": [-3.67, 0.0, 3.7, 3.7, 3.6], "optB88-vdW": [-3.5, 0.0, 3.7, 3.7, 3.6], "RPBE": [-1.64, 0.0, 3.7, 3.7, 3.6]}, {"step": "MoOCl4* → MoOCl3* + Cl*", "times": "2", "rev-vdW-DF2": [-0.45, 0.08, 11.8, 11.9, 12.1], "r²SCAN+rVV10": [-0.44, 0.06, 12.0, 12.1, 12.2], "optB88-vdW": [-0.39, 0.05, 12.0, 12.1, 12.2], "RPBE": [-0.2, 0.01, 12.5, 12.5, 12.5], "bonds_at_the_saddle": "Mo–Cl 3.22 Å", "log10_prefactor": 12.6}, {"step": "MoOCl3* → MoOCl2* + Cl*", "times": "2", "rev-vdW-DF2": [-0.19, 0.14, 11.7, 11.9, 12.1], "r²SCAN+rVV10": [-0.18, 0.18, 11.3, 11.6, 11.8], "optB88-vdW": [-0.19, 0.12, 11.8, 12.1, 12.2], "RPBE": [-0.49, 0.0, 13.0, 13.1, 13.1], "bonds_at_the_saddle": "Mo–Cl 3.65 Å", "log10_prefactor": 13.1}, {"step": "MoOCl2* → MoOCl* + Cl*", "rev-vdW-DF2": [-0.03, 0.13, 11.4, 11.7, 11.8], "r²SCAN+rVV10": [-0.09, 0.12, 11.5, 11.7, 11.9], "optB88-vdW": [-0.02, 0.14, 11.3, 11.6, 11.8], "RPBE": [-0.2, 0.21, 10.6, 11.0, 11.2], "bonds_at_the_saddle": "Mo–Cl 2.75 Å", "log10_prefactor": 12.8}, {"step": "MoOCl* → MoO* + Cl*", "rev-vdW-DF2": [0.6, 3.1, 4.7, 5.9], "r²SCAN+rVV10": [0.75, 0.97, 2.0, 3.8, 5.1], "optB88-vdW": [0.62, 2.9, 4.6, 5.7], "RPBE": [0.63, 1.02, 1.5, 3.4, 4.7], "bonds_at_the_saddle": "Mo–Cl 3.73 Å", "log10_prefactor": 12.4}, {"step": "MoO* → Mo(s) + O*, as at a kink, with no saddle by assumption", "reaction_energy_eV": {"rev-vdW-DF2": -0.57, "r²SCAN+rVV10": -0.6, "optB88-vdW": -0.57, "RPBE": -0.37}}, {"step": "MoOCl2* + O* → MoO2Cl2*", "rev-vdW-DF2": [-0.03, 0.7, 5.7, 7.0, 7.9], "r²SCAN+rVV10": [-0.09, 0.63, 6.4, 7.6, 8.4], "optB88-vdW": [-0.02, 0.68, 5.8, 7.1, 8.0], "RPBE": [0.2, 0.75, 5.1, 6.5, 7.5], "bonds_at_the_saddle": "Mo–O 2.71 Å", "log10_prefactor": 13.1}, {"step": "MoO2Cl2* → MoO2Cl2(g)", "rev-vdW-DF2": [2.97, 2.97, -12.4, -7.0, -3.3], "r²SCAN+rVV10": [3.19, 3.19, -14.7, -8.9, -4.9], "optB88-vdW": [2.95, 2.95, -12.2, -6.9, -3.2], "RPBE": [0.97, 0.97, 8.9, 10.6, 11.7], "log10_prefactor": 19.1}, {"step": "Cl* + Si* → SiCl*", "times": "3/2", "rev-vdW-DF2": [0.14, 0.37, 8.5, 9.2, 9.6], "r²SCAN+rVV10": [0.07, 0.43, 7.8, 8.7, 9.2], "optB88-vdW": [0.07, 0.35, 8.7, 9.4, 9.8], "RPBE": [-0.12, 0.26, 9.6, 10.1, 10.5], "bonds_at_the_saddle": "Si–Cl 2.30 Å", "log10_prefactor": 12.5}, {"step": "SiCl* + Cl* → SiCl2*", "times": "3/2", "rev-vdW-DF2": [-0.01, 0.41, 8.0, 8.8, 9.3], "r²SCAN+rVV10": [0.02, 0.48, 7.3, 8.2, 8.8], "optB88-vdW": [-0.05, 0.39, 8.2, 9.0, 9.5], "RPBE": [0.03, 0.33, 8.8, 9.5, 9.9], "bonds_at_the_saddle": "Cl–Si 2.25 Å", "log10_prefactor": 12.4}, {"step": "SiCl2* + Cl* → SiCl3*", "times": "3/2", "rev-vdW-DF2": [-0.09, 0.25, 10.3, 10.8, 11.1], "r²SCAN+rVV10": [-0.09, 0.33, 9.4, 10.0, 10.5], "optB88-vdW": [-0.14, 0.22, 10.6, 11.0, 11.3], "RPBE": [-0.15, 0.29, 9.8, 10.4, 10.8], "bonds_at_the_saddle": "Si–Cl 3.01 Å", "log10_prefactor": 12.9}, {"step": "SiCl3* + Cl* → SiCl4*", "times": "3/2", "note": "Its top is the highest of several saddles.", "rev-vdW-DF2": [1.21, 1.47, -3.3, -0.5, 1.4], "r²SCAN+rVV10": [1.04, 1.39, -2.5, 0.1, 2.0], "optB88-vdW": [1.14, 1.47, -3.3, -0.5, 1.4], "RPBE": [0.78, 1.41, -2.6, 0.0, 1.9], "bonds_at_the_saddle": "Si–Cl 2.14 Å", "log10_prefactor": 12.4}, {"step": "SiCl4* → SiCl4(g)", "times": "3/2", "rev-vdW-DF2": [0.43, 0.43, 11.7, 12.3, 12.7], "r²SCAN+rVV10": [0.47, 0.47, 11.3, 11.9, 12.4], "optB88-vdW": [0.54, 0.54, 10.6, 11.3, 11.9], "RPBE": [-0.3, 0.0, 13.0, 13.1, 13.1], "log10_prefactor": 16.1}]}, {"dose": "SiH4", "sum": "Mo(s) + 7/2 SiH4(g) → MoSi2(s) + 7 H2(g) + 3/2 Si*", "steps": [{"step": "SiH4(g) → SiH4*", "times": "7/2", "rev-vdW-DF2": [-1.39, 0.0, 5.2, 5.1, 5.1], "r²SCAN+rVV10": [-1.52, 0.0, 5.2, 5.1, 5.1], "optB88-vdW": [-1.25, 0.0, 5.2, 5.1, 5.1], "RPBE": [-0.84, 0.0, 5.2, 5.1, 5.1]}, {"step": "SiH4* → SiH3* + H*", "times": "7/2", "rev-vdW-DF2": [0.13, 0.2, 11.7, 12.0, 12.2], "r²SCAN+rVV10": [0.06, 0.23, 11.3, 11.7, 12.0], "optB88-vdW": [0.25, 0.25, 10.9, 11.4, 11.7], "RPBE": [0.23, 0.23, 11.1, 11.5, 11.9], "bonds_at_the_saddle": "Si–H 2.41 Å", "log10_prefactor": 13.8}, {"step": "SiH3* → SiH2* + H*", "times": "7/2", "rev-vdW-DF2": [0.09, 0.1, 11.9, 12.1, 12.3], "r²SCAN+rVV10": [0.13, 0.13, 11.4, 11.7, 12.0], "optB88-vdW": [0.1, 0.1, 11.8, 12.0, 12.2], "RPBE": [0.14, 0.14, 11.3, 11.6, 11.9], "bonds_at_the_saddle": "Si–H 2.32 Å", "log10_prefactor": 13.0}, {"step": "SiH2* → SiH* + H*", "times": "7/2", "rev-vdW-DF2": [0.23, 0.23, 10.7, 11.2, 11.5], "r²SCAN+rVV10": [0.19, 0.19, 11.1, 11.5, 11.8], "optB88-vdW": [0.29, 0.29, 10.1, 10.6, 11.1], "RPBE": [0.28, 0.28, 10.1, 10.7, 11.1], "bonds_at_the_saddle": "Si–H 2.43 Å", "log10_prefactor": 13.2}, {"step": "SiH* → Si* + H*", "times": "7/2", "rev-vdW-DF2": [0.02, 0.29, 10.3, 10.8, 11.1], "r²SCAN+rVV10": [0.04, 0.39, 9.2, 9.9, 10.3], "optB88-vdW": [0.14, 0.35, 9.6, 10.2, 10.6], "RPBE": [0.16, 0.37, 9.5, 10.1, 10.5], "bonds_at_the_saddle": "Si–H 1.86 Å", "log10_prefactor": 13.3}, {"step": "3 Mo(s) + Si* → Mo3Si(s)", "times": "1/3", "reaction_energy_eV": {"r²SCAN+rVV10": -1.03, "optB88-vdW": -0.8, "RPBE": -0.95}}, {"step": "5/4 Mo3Si(s) + Si* → 3/4 Mo5Si3(s)", "times": "4/15", "reaction_energy_eV": {"rev-vdW-DF2": -0.36, "r²SCAN+rVV10": -0.43, "optB88-vdW": -0.37, "RPBE": -0.46}}, {"step": "1/7 Mo5Si3(s) + Si* → 5/7 MoSi2(s)", "times": "7/5", "reaction_energy_eV": {"rev-vdW-DF2": -0.2, "r²SCAN+rVV10": -0.25, "optB88-vdW": -0.17, "RPBE": -0.26}}, {"step": "2 H* → H2*", "times": "7", "rev-vdW-DF2": [-0.2, 0.04, 13.0, 13.1, 13.1], "r²SCAN+rVV10": [-0.16, 0.1, 13.0, 13.1, 13.1], "optB88-vdW": [-0.27, 0.0, 13.0, 13.1, 13.1], "RPBE": [-0.3, 0.0, 13.0, 13.1, 13.1], "bonds_at_the_saddle": "H–H 1.39 Å", "log10_prefactor": 13.4}, {"step": "H2* → H2(g)", "times": "7", "rev-vdW-DF2": [0.38, 0.38, 11.6, 12.2, 12.5], "r²SCAN+rVV10": [0.45, 0.45, 10.9, 11.5, 12.0], "optB88-vdW": [0.32, 0.32, 12.2, 12.6, 12.9], "RPBE": [0.16, 0.16, 13.0, 13.1, 13.1], "log10_prefactor": 15.5}]}]}, "competing_reactions": {"fastest_steps_of_each_reactant_and_ligand": {"MoOCl4*": [{"step": "MoOCl4* → MoOCl3* + Cl*", "values": "as above"}, {"step": "MoOCl4* → MoCl4* + O*", "rev-vdW-DF2": [-0.13, 0.47, 8.1, 8.9, 9.6], "r²SCAN+rVV10": [-0.05, 0.45, 8.3, 9.1, 9.7], "optB88-vdW": [-0.12, 0.46, 8.2, 9.1, 9.7], "RPBE": [-0.07, 0.45, 8.3, 9.2, 9.7], "bonds_at_the_saddle": "Mo–O 2.76 Å", "log10_prefactor": 13.1}, {"step": "MoOCl4* + Si* → MoOCl3* + SiCl*", "rev-vdW-DF2": [-0.31, 0.64, 6.0, 7.2, 8.1], "r²SCAN+rVV10": [-0.37, 0.73, 5.1, 6.5, 7.4], "optB88-vdW": [-0.32, 0.67, 5.7, 7.0, 7.8], "RPBE": [-0.32, 0.49, 7.6, 8.5, 9.2], "bonds_at_the_saddle": "Mo–Cl 3.46 Å, Cl–Si 2.52 Å", "log10_prefactor": 12.9}, {"step": "MoOCl4* → MoOCl4(g)", "rev-vdW-DF2": [3.48, 3.48, -18.2, -11.9, -7.5], "r²SCAN+rVV10": [3.67, 3.67, -20.2, -13.5, -8.9], "optB88-vdW": [3.5, 3.5, -18.3, -12.0, -7.6], "RPBE": [1.64, 1.64, 1.5, 4.4, 6.4], "log10_prefactor": 18.8}], "SiH4*": [{"step": "SiH4* → SiH3* + H*", "values": "as above"}, {"step": "SiH4* → SiH4(g)", "rev-vdW-DF2": [1.39, 1.39, 2.0, 4.5, 6.2], "r²SCAN+rVV10": [1.52, 1.52, 0.7, 3.4, 5.3], "optB88-vdW": [1.25, 1.25, 3.5, 5.7, 7.3], "RPBE": [0.84, 0.84, 8.0, 9.4, 10.4], "log10_prefactor": 16.8}, {"step": "SiH4* + Cl* → SiH3* + HCl*", "rev-vdW-DF2": [1.0, 1.37, -0.2, 2.2, 3.9], "r²SCAN+rVV10": [0.96, 1.44, -1.0, 1.6, 3.4], "optB88-vdW": [1.08, 1.36, -0.1, 2.3, 4.0], "RPBE": [0.95, 1.38, -0.3, 2.1, 3.9], "bonds_at_the_saddle": "Si–H 2.09 Å, H–Cl 1.51 Å", "log10_prefactor": 14.3}]}, "the_precursor_alone": {"about": "One dose and purge of the precursor on the clean face at 400 °C, in rev-vdW-DF2's simulation.", "gases_given_off_less_taken_up_per_nm2": {"MoOCl4(g)": -230, "MoOCl3(g)": 220, "Cl2(g)": 97, "MoCl4(g)": 16, "SiCl4(g)": 3.8, "MoO2Cl2(g)": 2.1, "Cl(g)": 0.0054}, "left_on_each_nm2": {"O*": 11, "Cl*": 0.33, "MoO2*": 0.07}, "doubt": "For its gases to leave at 400 °C, the model's crowding has to weaken their binding: Cl2's by at least 1.6 eV. On a real face they may stay, or react in another way.", "one_of_its_routes": "MoOCl4(g) → MoOCl3(g) + 1/2 Cl2(g)", "steps": [{"step": "MoOCl4(g) → MoOCl4*", "values": "as above"}, {"step": "MoOCl4* → MoOCl3* + Cl*", "values": "as above"}, {"step": "MoOCl3* → MoOCl3(g)", "rev-vdW-DF2": [3.24, 3.24, -13.8, -8.0, -3.9], "r²SCAN+rVV10": [3.25, 3.25, -13.9, -8.0, -4.0], "optB88-vdW": [3.18, 3.18, -13.2, -7.4, -3.4], "RPBE": [1.2, 1.2, 8.0, 10.0, 11.4], "log10_prefactor": 20.5}, {"step": "2 Cl* → Cl2(g)", "times": "1/2", "note": "No minimum was found for Cl2*, whose pieces stand for it.", "rev-vdW-DF2": [3.86, 3.86, -25.1, -18.1, -13.2], "r²SCAN+rVV10": [4.08, 4.08, -27.5, -20.1, -14.9], "optB88-vdW": [3.89, 3.89, -25.5, -18.4, -13.5], "RPBE": [3.16, 3.16, -17.6, -11.9, -7.9], "log10_prefactor": 15.8}]}, "by_thermodynamics": {"about": "Each reactant's most favourable overall reaction by itself or with the film, whatever its rate, among the calculated solids and this network's gases, by rev-vdW-DF2's free energy at 300 °C.", "MoOCl4": {"reaction": "1/2 Mo3Si(s) + MoOCl4(g) → 2 MoCl2(s) + 1/2 SiO2(s) + 1/2 Mo(s)", "electronic energy, and free energy at 200, 300 and 400 °C with each gas at 1 bar, in eV": {"rev-vdW-DF2": [-3.54, -2.34, -2.11, -1.88], "r²SCAN+rVV10": [-4.07, -2.88, -2.65, -2.42], "optB88-vdW": [-3.91, -2.71, -2.48, -2.25], "RPBE": [-2.03, -0.84, -0.61, -0.38]}, "agreement": "The functionals agree on the sign at 300 °C, where they differ by up to 2.04 eV, or 104% of its mean size."}, "SiH4": {"reaction": "5/4 Mo3Si(s) + SiH4(g) → 3/4 Mo5Si3(s) + 2 H2(g)", "electronic energy, and free energy at 200, 300 and 400 °C with each gas at 1 bar, in eV": {"rev-vdW-DF2": [-0.94, -1.47, -1.57, -1.67], "r²SCAN+rVV10": [-0.94, -1.47, -1.57, -1.67], "optB88-vdW": [-0.76, -1.29, -1.38, -1.49], "RPBE": [-0.76, -1.28, -1.38, -1.49]}, "agreement": "The functionals agree on the sign at 300 °C, where they differ by up to 0.19 eV, or 13% of its mean size."}}, "decomposition_in_the_gas": {"method": "Single points in Gaussian bases in our DFT code, on PBE0-D3(BJ) structures, for the single steps that a search with the learned potential OrbMol-v2 found likeliest. Saddles have transition-state theory's rates, and bonds that break without one a ceiling, from rejoining at every collision. The rates are for 10 Pa of the vapour in 100 Pa of N2, and are forward ones alone, so less is lost where the products rejoin. Surfaces, chains and routes of several steps aren't counted, and can be far faster. Against 5 measured rates of silanes' and aluminium alkyls' eliminations at high pressure, the rates were off by a mean factor of 18.1 in ωB97M-V, 19.8 in PBE0-D3(BJ) and 86.0 in r²SCAN-D4. As free-energy barriers, in ωB97M-V, 8 differences between them of over 0.2 eV (0.68 on average) were 29% off, and 100% had the right sign. So ωB97M-V missed our pass mark (tenfold, with differences under 50% off and 85% right in sign). No transition metal's rate was checked, nor the slowing at low pressure. These rates aren't in the simulation.", "MoOCl4": {"fastest_at_400_°C": "MoOCl4 → MoOCl3 + Cl", "log10 of a ceiling on the calculated channels' forward rate per second at 200, 300 and 400 °C": {"ωB97M-V": [-3.8, -0.9, 1.0], "PBE0-D3(BJ)": [-5.6, -2.3, -0.1], "r²SCAN-D4": [-8.2, -4.3, -1.8], "ωB97M(2)": [-5.7, -2.4, -0.2], "CCSD(T)": [-4.7, -1.6, 0.4]}}, "SiH4": {"fastest_at_400_°C": "SiH4 → SiH2 + H2", "doubts": ["This molecule is one of the check's. At 837 °C and high pressure, ωB97M-V's rate for single molecules is 7.4 times too slow."], "log10 of the calculated channels' forward rate per second at 200, 300 and 400 °C": {"ωB97M-V": [-13.9, -9.4, -6.3], "PBE0-D3(BJ)": [-14.8, -10.2, -6.9], "r²SCAN-D4": [-15.2, -10.5, -7.2], "ωB97M(2)": [-14.9, -10.2, -7.0], "CCSD(T)": [-14.4, -9.8, -6.7]}}}}, "simulated_growth": {"about": "Simulated every 25 °C. Growth is the metal's atoms a nm² in the last cycle, and counts from 0.15. It's unlimited, as in chemical vapour deposition, if it's over 30 or if a dose of the precursor by itself still deposits over a quarter as much after 200 to 1,900 s of it, on the shared steps, which lack any traps or routes that this cycle's add. That deposit may then still be changing, by tenfold or more. What one reactant deposits otherwise is named at about that share, and etching is a net loss of the metal. Such rates assume an endless supply of gas. Self-limited growth needn't be saturated, since the cycle may clear the residues that stop a reactant by itself. A window is where growth is self-limited, the metal's share of the deposit is within 9 at.% of the film's, the precursor doesn't go on depositing with its residues, and no foreign solid is named. One is named only if it's favoured at the end of every dose (in unlimited growth, of the precursor's), among the elements and the incomplete set of compounds, nearly all binary, that were calculated. The face also has to hold over one atom a nm² of each of its foreign elements, even if only in whole ligands, so a solid may be favoured within a window too. Of several, the one that gains most for each of its atoms is named, though another may be more stable. Where the cycles swing, and no solid passes that test in all of them, one that passes it in over half of them is named. All four functionals put every checked deposition from a halide, a carbonyl or RuO4 too far uphill, by about half of its enthalpy's mean size, so a lack of growth, or etching, may be false even where they agree.", "doubt": "MoCl4 or MoOCl3 or SiO leaves as fast as its vapour pressure in the model allows at 550 to 650 °C in rev-vdW-DF2; 50 and 550 to 650 °C in optB88-vdW; 425 to 500 °C in RPBE. That rate is an upper bound, and the pressure can be several powers of ten off, so any etching, onset or end of growth there is unsure. At 150 °C in RPBE the cycles don't settle, but swing, and their mean is given. Such swings need the model's uniform layer, and may not be real. Up to 400 °C the film is etched as MoOCl3 in only some functionals (125 to 400 °C in RPBE), so that may be their error. In rev-vdW-DF2 at 50 to 400 °C a dose converts or removes nearly all of the main solid in the one layer within reach, so with a deeper reach it might go on. Near or below the simulated amounts of O*, DFT's layers rebuild the face or react, so their saturation is unsure, and a real face may go on reacting.", "rev-vdW-DF2": {"outcomes": {"50 to 200 °C": "no growth of Mo3Si, with solid SiO2 favoured; a dose converts or removes nearly all of the main solid within reach, so the amounts may depend on that assumed depth", "225 °C": "no growth of Mo3Si; a dose converts or removes nearly all of the main solid within reach, so the amounts may depend on that assumed depth", "250 to 400 °C": "self-limited growth, off the film's composition; a dose converts or removes nearly all of the main solid within reach, so the amounts may depend on that assumed depth", "425 to 650 °C": "etching; a dose converts or removes nearly all of the main solid within reach, so the amounts may depend on that assumed depth"}, "°C": [100, 150, 200, 250, 300, 350, 400], "Mo in a cycle": [0, 0, 0.0091, 0.46, 2.1, 4.6, 2.0], "Si in a cycle": [0, 0, 0.018, 0.92, 4.3, 9.2, 3.9], "Mo from the precursor alone": [0, 0, 0, 0, 0, 0, 0], "where_the_layer_swings_from_cycle_to_cycle_so_that_the_last_ones'_mean_is_given": "150 to 175 °C", "at_225_°C_where_the_cycles_give_no_growth": {"left_on_each_nm2": {"Si*": 18, "O*": 6.0, "Cl*": 0.066}, "most_limiting_step": "MoOCl* → MoO* + Cl*, in the dose and purge of MoOCl4. Its barrier on the bare face is 0.87 eV. Made ten times faster both ways, it raises the growth a few cycles later from 0.097 to 0.53, the most of 27 tried that pile up no residue. Over the last 20 of 200 more cycles the mean growth is 0.53 with that haste, and 0.097 without."}}, "r²SCAN+rVV10": {"outcomes": {"50 to 275 °C": "no growth of Mo3Si, with solid SiO2 favoured", "300 to 325 °C": "no growth of Mo3Si, with solid SiO2 favoured; a dose converts or removes nearly all of the main solid within reach, so the amounts may depend on that assumed depth", "350 °C": "no growth of Mo3Si; a dose converts or removes nearly all of the main solid within reach, so the amounts may depend on that assumed depth", "375 to 525 °C": "self-limited growth, off the film's composition; a dose converts or removes nearly all of the main solid within reach, so the amounts may depend on that assumed depth", "550 to 650 °C": "etching; a dose converts or removes nearly all of the main solid within reach, so the amounts may depend on that assumed depth"}, "°C": [100, 150, 200, 250, 300, 350, 400], "Mo in a cycle": [0, 0, 0, 0, 0, 0.14, 1.1], "Si in a cycle": [0, 0, 0, 0, 0, 0.29, 2.2], "Mo from the precursor alone": [0, 0, 0, 0, 0, 0, 0], "where_the_layer_swings_from_cycle_to_cycle_so_that_the_last_ones'_mean_is_given": "350 to 375 °C", "at_350_°C_where_the_cycles_give_no_growth": {"left_on_each_nm2": {"Si*": 16, "O*": 15, "SiO*": 0.55}}}, "optB88-vdW": {"outcomes": {"50 °C": "no growth of Mo3Si", "75 to 200 °C": "no growth of Mo3Si, with solid SiO2 favoured; a dose converts or removes nearly all of the main solid within reach, so the amounts may depend on that assumed depth", "225 to 250 °C": "no growth of Mo3Si; a dose converts or removes nearly all of the main solid within reach, so the amounts may depend on that assumed depth", "275 to 400 °C": "self-limited growth, off the film's composition; a dose converts or removes nearly all of the main solid within reach, so the amounts may depend on that assumed depth", "425 to 650 °C": "etching; a dose converts or removes nearly all of the main solid within reach, so the amounts may depend on that assumed depth"}, "°C": [100, 150, 200, 250, 300, 350, 400], "Mo in a cycle": [0, 0, 0, 0.14, 1.2, 3.0, 2.5], "Si in a cycle": [0, 0, 0, 0.28, 2.3, 6.1, 4.9], "Mo from the precursor alone": [0, 0, 0, 0, 0, 0, 0], "where_the_layer_swings_from_cycle_to_cycle_so_that_the_last_ones'_mean_is_given": "400 °C", "at_250_°C_where_the_cycles_give_no_growth": {"left_on_each_nm2": {"Si*": 17, "O*": 8.8}, "most_limiting_step": "MoOCl* → MoO* + Cl*, in the dose and purge of MoOCl4. Its barrier on the bare face is 0.89 eV. Made ten times faster both ways, it raises the growth a few cycles later from 0.14 to 0.98, the most of 27 tried that pile up no residue. Over the last 20 of 200 more cycles the mean growth is 0.98 with that haste, and 0.14 without."}}, "RPBE": {"outcomes": {"50 °C": "no growth of Mo3Si, with solid SiO2 favoured", "75 to 100 °C": "no growth of Mo3Si, with solid SiO2 favoured; a dose converts or removes nearly all of the main solid within reach, so the amounts may depend on that assumed depth", "125 to 650 °C": "etching; a dose converts or removes nearly all of the main solid within reach, so the amounts may depend on that assumed depth"}, "°C": [100, 150, 200, 250, 300, 350, 400], "Mo in a cycle": [0, -2.9, -5.2, -11, -11, -11, -11], "Si in a cycle": [0, 0.77, -0.93, -3.8, -3.8, -3.8, -3.8], "Mo from the precursor alone": [-0.0055, 0, "etches all within reach", "etches all within reach", "etches all within reach", "etches all within reach", "etches all within reach"], "still_changing_in_the_last_cycle": "100 °C", "where_the_layer_swings_from_cycle_to_cycle_so_that_the_last_ones'_mean_is_given": "75 and 125 to 225 °C", "at_100_°C_where_the_cycles_give_no_growth": {"left_on_each_nm2": {"O*": 12, "SiO*": 5.6, "Si*": 0.69}}}, "rev-vdW-DF2, if every adsorbate crowds every other": {"50 °C": "no growth of Mo3Si, with solid MoCl2 favoured", "75 to 225 °C": "no growth of Mo3Si, with solid SiO2 favoured", "250 to 300 °C": "etching, with solid SiO2 favoured; a dose converts or removes nearly all of the main solid within reach, so the amounts may depend on that assumed depth", "325 to 350 °C": "no growth of Mo3Si, with solid SiO2 favoured; a dose converts or removes nearly all of the main solid within reach, so the amounts may depend on that assumed depth", "375 to 400 °C": "etching, with solid SiO2 favoured; a dose converts or removes nearly all of the main solid within reach, so the amounts may depend on that assumed depth", "425 to 650 °C": "etching; a dose converts or removes nearly all of the main solid within reach, so the amounts may depend on that assumed depth"}, "rev-vdW-DF2, if a metal atom can join or leave the film with one halogen, as at a kink": {"50 °C": "no growth of Mo3Si, with solid SiO2 favoured; a dose converts or removes nearly all of the main solid within reach, so the amounts may depend on that assumed depth", "75 °C": "etching, with solid SiO2 favoured; a dose converts or removes nearly all of the main solid within reach, so the amounts may depend on that assumed depth", "100 to 150 °C": "no growth of Mo3Si, with solid SiO2 favoured", "175 °C": "etching, with solid SiO2 favoured; a dose converts or removes nearly all of the main solid within reach, so the amounts may depend on that assumed depth", "200 °C": "self-limited growth, off the film's composition, with solid SiO2 favoured; a dose converts or removes nearly all of the main solid within reach, so the amounts may depend on that assumed depth", "225 °C": "no growth of Mo3Si, with solid SiO2 favoured", "250 to 650 °C": "etching; a dose converts or removes nearly all of the main solid within reach, so the amounts may depend on that assumed depth"}}, "one_simulated_cycle": {"about": "Cycle 6 of rev-vdW-DF2's simulation at 325 °C, on each nm². Only the largest amounts are given.", "doses": [{"dose": "MoOCl4", "gases_given_off_less_taken_up": {"MoOCl4(g)": -130, "MoOCl3(g)": 92, "Cl2(g)": 22, "SiCl4(g)": 19, "MoO2Cl2(g)": 18, "MoCl4(g)": 14, "SiCl2(g)": 9.0}, "left_after_its_purge": {"O*": 6.6, "Cl*": 2.7, "MoCl3*": 0.12, "MoOCl*": 0.068}, "change_in_solids": {"Mo(s)": 8.1, "MoSi2(s)": -5.0}}, {"dose": "SiH4", "gases_given_off_less_taken_up": {"H2(g)": 72, "SiH4(g)": -36, "SiCl2(g)": 1.5, "SiH3Cl(g)": 0.19, "HCl(g)": 0.11}, "left_after_its_purge": {"Si*": 18, "O*": 6.8}, "change_in_solids": {"MoSi2(s)": 8.4, "Mo(s)": -8.1}}]}, "simulated_window_up_to_400_°C": {"rev-vdW-DF2": "none", "r²SCAN+rVV10": "none", "optB88-vdW": "none", "RPBE": "none", "agreement": "No functional has one.", "rev-vdW-DF2, if every adsorbate crowds every other": "none", "rev-vdW-DF2, if a metal atom can join or leave the film with one halogen, as at a kink": "none", "self-limited growth, without the window's other conditions": {"rev-vdW-DF2": "250 to 400 °C", "r²SCAN+rVV10": "375 to 400 °C", "optB88-vdW": "275 to 400 °C", "RPBE": "none"}}}